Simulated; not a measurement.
{"formula": "SrYMnSe4", "space_group": "P2_1/m", "property": "magnetic ordering temperature, exchange couplings and magnons", "method": {"name": "r²SCAN linear response, with a classical Monte Carlo", "program": "The DFT code and UppASD 6.0.2", "known_error": "On insulators it came within a fifth of the measured ordering temperature for 10 of 16 in our first test, but within a quarter for only 3 of 11 in a second, where it gave 0.5 to 5 times the measured one."}, "notes": ["These values belong to the calculated collinear order, which may well not be the real one, and another order would have others.", "The spins are turned slightly, with all the electrons free to relax, and the energy is mapped on E = −Σ J e·e over pairs of unit vectors, so a positive J favours parallel spins.", "The response is on a k-mesh of 36 points, with 292 empty bands and a smearing of 0.05 eV.", "The model leaves out anisotropy, which can hold a collinear order against a small gain.", "The Curie–Weiss temperature is much rougher than an ordering temperature, and can have the wrong sign where couplings compete.", "A coupling's neighbours are the number of such pairs that an atom of its first site has, on average.", "With the same couplings, quantum spins S would have mean-field and Curie–Weiss temperatures (S + 1)/S times as large as these classical ones.", "For Cr, Mn, Fe and Ni, r²SCAN's couplings are about 1.1 to 1.7 times too strong (judging by Alaei et al., arXiv:2504.15764). Classical spins order too low, which partly hides that in the temperature.", "The remaining notes are on the crystal's structure and ground state.", "Without a U, the gap in r²SCAN+rVV10 of a compound with moments on an open d shell can be several times too narrow.", "r²SCAN+rVV10 can choose the wrong magnetic order, or give one to a crystal that really has none."], "caution": "Some of these results are doubtful; see the notes after them.", "structure": {"cell": {"a": 7.082, "b": 6.057, "c": 8.599, "beta": 107.59}, "sites": [["Sr", "2e", 0.2387, 0.25, 0.4406], ["Y", "2e", 0.2404, 0.25, 0.9348], ["Mn", "2e", 0.7467, 0.25, 0.8164], ["Se", "2e", 0.9329, 0.25, 0.6232], ["Se", "2e", 0.9392, 0.25, 0.1011], ["Se", "4f", 0.4783, 0.5126, 0.7686]], "relaxed_in": "r²SCAN+rVV10", "starting_structure": "a calculated one from the Alexandria database"}, "values": {"neel_temperature_K": null, "mean_field_temperature_K": null, "curie_weiss_temperature_K": -303, "model_keeps_the_order": false, "magnon_bandwidth_meV": null, "mean_spins_with_what_they_induce_μB": {"Mn": 4.68}, "chief_couplings": [{"pair": "Mn–Mn", "distance_Å": 5.02, "neighbours": 2, "spins": "half opposed", "J_meV": -9.8}, {"pair": "Mn–Mn", "distance_Å": 6.06, "neighbours": 2, "spins": "opposed", "J_meV": -22.6}, {"pair": "Mn–Mn", "distance_Å": 6.17, "neighbours": 2, "spins": "half opposed", "J_meV": 0.5}, {"pair": "Mn–Mn", "distance_Å": 7.08, "neighbours": 2, "spins": "opposed", "J_meV": -5.9}, {"pair": "Mn–Mn", "distance_Å": 7.97, "neighbours": 2, "spins": "half opposed", "J_meV": -0.7}]}, "ground_state": {"method": "r²SCAN+rVV10", "program": "dft", "energy_above_hull_meV_per_atom": 102, "magnetic_order": "antiferromagnetic"}, "notes_on_the_results": {"notes": ["In this calculation it is an insulator.", "All of one atom's couplings add up to: Mn +57.5 meV. In such a sum each counts as positive where it favours this order. The model fades them out between 7 and 14 Å, and each sum is of the faded ones, though the chief couplings are given whole. In the model, parallel spins lie 67 meV per spin above this order, with the structure held.", "Cooled in UppASD, the model ends in a spiral or canted state, 0.82 meV per spin below this order. That gain is 2.8% of the cooled state's energy. In that state the Mn–Mn pairs at 5.02 Å that are parallel in this order have a mean cosine of −0.12, and the Mn–Mn pairs at 5.02 Å that are opposed in this order have a mean cosine of −0.12.", "In a classical Monte Carlo (UppASD) the cooled state orders at 87 K, against 220 K in mean field. Since that state isn't the collinear order that was calculated, neither of its temperatures is given as a value. Couplings from small turns may not hold so far from the calculated order, so they suggest only that turning some spins would lower it. In one direction its order has next to no stiffness, since its layers or chains are hardly coupled or since couplings cancel, and a lone layer or chain of such spins never quite orders. So the Monte Carlo's figure is only an estimate: the temperature at which the order spreads across the finite sample that was simulated, or across one of its layers. Whether and where the real crystal orders would depend on its anisotropy and on quantum fluctuations, which are left out.", "The remaining notes are on the crystal's structure and ground state.", "In its magnetic order, a distortion shifts atoms by up to 0.02 Å, which is averaged out in the structure that is given."]}, "run_times": {"this_property": ["r²SCAN single point (28 atoms, 36 k-points, spin-polarised, light settings): 60 s on 16 vCPUs (Intel Xeon).", "r²SCAN single point with exchange couplings (28 atoms, 36 k-points, spin-polarised): 12 min on 32 vCPUs (Intel Xeon).", "UppASD, classical Heisenberg Monte Carlo temperature scan with the model's ground state (4 spins and 120 couplings per cell, supercells of some thousands of spins): 7.8 min on 16 vCPUs (AMD EPYC).", "Together these used 8.9 vCPU-hours."]}}